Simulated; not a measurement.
{"series": "A molecule breaks one of a surface atom's bonds (the etchant: HI; the proton's relay: none; the surface: Si(100)-(2×1), with one H on each dimer atom; the site: 1; the atom's end groups: I; the atom's bonds to the solid: 3; the kind of bond: one to the solid)", "what_changes": "the bond", "about": "These values are gathered from the members' own records, and the series may have further members that aren't given here. A pair of members is compared in the methods that have both. The methods disagree on it if two put it in opposite orders, each by more than any stated margin, and it's otherwise too close to tell if one is within that margin. Signs are counted likewise. A percentage is null where the mean size is within the margin. Agreement between methods doesn't show that they're right.", "quantities": [{"quantity": "the reaction energy, in eV", "methods_and_checks": [{"for": ["to *Si (a back bond)"], "about": "Plane-wave PAW DFT on slabs in VASP 6.6.1, with no zero-point terms. A learned potential proposed the structures, r²SCAN+rVV10 converged them, and any other method is a single point on those. Where 17 saddles from the same search were set against experiments, mostly for small molecules on silicon and metals, r²SCAN+rVV10's energy from the gas was off by 0.38 eV on average (70% of their mean size), and too low in 16. Against seven measured activation energies of eliminations from silanes, halodisilanes and germanes in the gas, r²SCAN+rVV10 with zero-point terms was off by 0.18 eV on average (8%), and missed our mark on the changes between like reactions (0.28 eV off, or about 100% of their mean size). On those molecules ωB97M-V (7%) and CCSD(T) (5%) met our marks. The highest step of one atom's removal didn't predict the measured activation energies of eight whole etches of Si and SiO₂, and missed our mark. Three of those, all by halogens or their atoms, had a stage for which no path to a stable product was found, and the other five were off by 0.8 eV on average (about 80%). These checks, and any counts of repeated searches, are from calculations in our DFT code, another code. The quickest 26 of 28 steps that were searched afresh in both codes had the same sort of outcome, though in one a search found only a part of the path. Their r²SCAN+rVV10 barriers and other energies differed by a mean 0.018 eV (under 2%), and by at most 0.05 eV but for two reaction energies (0.13 and 0.28 eV), whose searches probably found different products. The other 2 weren't compared. RPBE has no dispersion term, so can put a state that dispersion binds, as it does a large adsorbed molecule, far too high. The methods' agreement is therefore also counted without it. A value “on a cluster” is a hybrid's on the slab, corrected to the named method on a cluster that is cut from it, and so isn't independent of that hybrid's."}, {"for": ["to *SiH (a dimer bond)"], "about": "Plane-wave PAW DFT on slabs in VASP 6.6.1, with no zero-point terms. A learned potential proposed the structures, r²SCAN+rVV10 converged them, and any other method is a single point on those. Where 17 saddles from the same search were set against experiments, mostly for small molecules on silicon and metals, r²SCAN+rVV10's energy from the gas was off by 0.38 eV on average (70% of their mean size), and too low in 16. Against seven measured activation energies of eliminations from silanes, halodisilanes and germanes in the gas, r²SCAN+rVV10 with zero-point terms was off by 0.18 eV on average (8%), and missed our mark on the changes between like reactions (0.28 eV off, or about 100% of their mean size). On those molecules ωB97M-V (7%) and CCSD(T) (5%) met our marks. The highest step of one atom's removal didn't predict the measured activation energies of eight whole etches of Si and SiO₂, and missed our mark. Three of those, all by halogens or their atoms, had a stage for which no path to a stable product was found, and the other five were off by 0.8 eV on average (about 80%). These checks, and any counts of repeated searches, are from calculations in our DFT code, another code. The quickest 26 of 28 steps that were searched afresh in both codes had the same sort of outcome, though in one a search found only a part of the path. Their r²SCAN+rVV10 barriers and other energies differed by a mean 0.018 eV (under 2%), and by at most 0.05 eV but for two reaction energies (0.13 and 0.28 eV), whose searches probably found different products. The other 2 weren't compared. RPBE has no dispersion term, so can put a state that dispersion binds, as it does a large adsorbed molecule, far too high. The methods' agreement is therefore also counted without it."}], "members": [{"member": "to *Si (a back bond)", "note": "Its own record lists a doubt.", "r²SCAN+rVV10": 0.12, "HSE06-D3(BJ)": 0.0, "rev-vdW-DF2": 0.05, "RPBE": 0.73, "ωB97M-V on a cluster": 0.0}, {"member": "to *SiH (a dimer bond)", "note": "Its own record lists a doubt.", "r²SCAN+rVV10": -0.15, "HSE06-D3(BJ)": -0.41, "rev-vdW-DF2": -0.21, "RPBE": 0.72}], "agreement": {"margin": 0.03, "all methods but RPBE and ωB97M-V on a cluster": {"on_each_member's_sign": {"agree": 1, "disagree": 0, "too_close_to_tell": 1}, "on_each_pair's_order": {"agree": 1, "disagree": 0}}, "all methods": {"on_each_member's_sign": {"agree": 0, "disagree": 1, "too_close_to_tell": 1}, "on_each_pair's_order": {"agree": 0, "disagree": 0, "too_close_to_tell": 1}}, "HSE06-D3(BJ) against r²SCAN+rVV10": {"on_each_member's_sign": {"agree": 1, "disagree": 0, "too_close_to_tell": 1}, "on_each_pair's_order": {"agree": 1, "disagree": 0}, "mean_difference": -0.19, "mean_absolute_difference_as_percent_of_the_mean_size": 140.7, "mean_absolute_difference_in_changes_between_members_as_percent_of_their_mean_size": 51.9}, "rev-vdW-DF2 against r²SCAN+rVV10": {"on_each_member's_sign": {"agree": 2, "disagree": 0}, "on_each_pair's_order": {"agree": 1, "disagree": 0}, "mean_difference": -0.065, "mean_absolute_difference_as_percent_of_the_mean_size": 48.1, "mean_absolute_difference_in_changes_between_members_as_percent_of_their_mean_size": 3.7}, "RPBE against r²SCAN+rVV10": {"on_each_member's_sign": {"agree": 1, "disagree": 1}, "on_each_pair's_order": {"agree": 0, "disagree": 0, "too_close_to_tell": 1}, "mean_difference": 0.74, "mean_absolute_difference_as_percent_of_the_mean_size": 548.1, "mean_absolute_difference_in_changes_between_members_as_percent_of_their_mean_size": 96.3}}}]}